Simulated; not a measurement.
{"formula": "BaSeO3", "space_group": "Pnma", "property": "spin–orbit splittings at the band edges", "method": {"name": "r²SCAN with spin–orbit coupling", "program": "dft", "known_error": "In our tests on 11 semiconductors with no atom heavier than tellurium, r²SCAN's split-off energies were typically 5% under the measured ones (in Carrier and Wei, arXiv:cond-mat/0403409), while its gaps are usually too narrow, and its spin splittings have had only one test against measurement (Sakano et al., arXiv:1205.3005)."}, "notes": ["The bands, and so the gap, were made self-consistent with spin–orbit coupling, with no atom moved.", "The crystal has an inversion, which with time reversal keeps every level twofold, so no band's spins are split.", "Coordinates of k are in the reciprocal axes of the conventional cell.", "The remaining notes are on the crystal's structure and ground state.", "The gap in r²SCAN is typically 20 to 30% too narrow, by our tests."], "values": {"r²SCAN_gap_without_the_coupling_eV": 4.53, "r²SCAN_gap_with_the_coupling_eV": 4.52, "valence_top_at": "near k = (0.02, 0.48, 0.5)", "conduction_bottom_at": "near k = (0.02, 0.21, 0.46)", "valence_spin_splitting_meV": 0, "valence_spin_splitting_coefficient_α_eV_Å": 0, "conduction_spin_splitting_meV": 0, "conduction_spin_splitting_coefficient_α_eV_Å": 0}, "structure": {"cell": {"a": 13.129, "b": 5.657, "c": 4.711}, "sites": [["Ba", "4c", 0.1461, 0.25, 0.0324], ["Se", "4c", 0.419, 0.25, 0.9977], ["O", "4c", 0.4408, 0.25, 0.6417], ["O", "8d", 0.1616, 0.5169, 0.5361]], "relaxed_in": "r²SCAN", "starting_structure": "a calculated one from the Alexandria database"}, "ground_state": {"method": "r²SCAN", "program": "dft", "energy_above_hull_meV_per_atom": 0, "magnetic_order": "none"}, "notes_on_the_results": {"notes": ["Without the coupling, neither edge is a threefold level that lies clear of the other bands, so no split-off energy is given."]}, "run_times": {"this_property": ["r²SCAN+SOC single point with band energies (20 atoms, 24 k-points, with a search for the band edges over many further k-points): 28 s on 16 vCPUs (AMD EPYC)."]}}